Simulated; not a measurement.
{"formula": "LaSb5O12", "space_group": "R-3m", "property": "point defect", "of": {"defect": "F on O's site", "site": ["O", "18h", 0.1247, 0.8753, 0.1338]}, "method": {"name": "HSE06 supercell at one k-point, with the atoms held where r²SCAN left them after a search in PBEsol, and corrected for its size", "program": "VASP 6.6.1, with our DFT code for the band gap and the permittivities, and pydefect 0.10.1 for the correction", "known_error": "Twenty donors' levels were 0.13 eV from measured ones on average, but the eight deeper than 0.1 eV were 0.3 off and the worst 1.2."}, "notes": ["Charges from +1 to −1 were calculated, in a supercell of 72 atoms whose images lie 10.1 Å apart. There, at one mean-value k-point, away from Γ, VASP relaxed nine defect structures with PBEsol, and then, with r²SCAN, the best at each charge that the defect held. A relaxation stops, often at its first step in the second functional, once it is predicted to gain under 4 meV more in the first or 8 meV in the second, and that gain is counted. One that runs out of steps may have up to 50 meV left. The size correction (after Kumagai and Oba) uses a static permittivity of 11.0 to 12.7 by axis. Of two sites it is on the one that is lowest at a charge of +1, by 0.10 eV in PBEsol. Its other charges were started only there, and on another site its levels may differ.", "VASP then ran HSE06 on three of the defect's structures and on the perfect cell, with the atoms held. Those are the states that were stable in r²SCAN or might become so, and the hybrid hasn't tested any other charge. The valence-band top is the perfect cell's highest level, moved by r²SCAN's step from its k-point to the true top, and the gap of 4.7 eV is HSE06's by our DFT code. These values leave out spin–orbit coupling, which hardly changes the ground state's gap.", "Only the nearest neighbours are listed, so longer bonds may be left out.", "The remaining notes are on the crystal's structure and ground state.", "The gap in r²SCAN is typically 20 to 30% too narrow, by our tests."], "caution": "Some of these results are doubtful; see the notes after them.", "structure": {"cell": {"a": 7.306, "c": 16.551}, "sites": [["La", "3a", 0, 0, 0], ["Sb", "6c", 0, 0, 0.3476], ["Sb", "9d", 0.5, 0, 0.5], ["O", "18h", 0.1247, 0.8753, 0.1338], ["O", "18h", 0.1316, 0.8684, 0.7167]], "relaxed_in": "r²SCAN", "starting_structure": "a measured one from the Crystallography Open Database"}, "values": {"host_band_gap_eV": 4.7, "stable_charges": [1, -1], "transition_levels": [{"charges": "+1/-1", "above_valence_band_eV": 3.63, "below_conduction_band_eV": 1.07}]}, "ground_state": {"method": "r²SCAN", "program": "our DFT code", "energy_above_hull_meV_per_atom": 0, "magnetic_order": "none"}, "notes_on_the_results": {"notes": ["As the Fermi level rises through the gap, the defect's charge goes from +1 to −1. (+1/−1) lies 3.63 eV above the valence-band top and 1.07 eV below the conduction-band bottom. It takes more than one electron at once (negative U), and there the charge 0 lies 0.32 eV higher.", "Counting from the valence-band top, the study from r²SCAN's energies, in the same gap, has (+1/−1) at 3.55 eV.", "At a charge of +1, it has 2 Sb at 2.11 Å, where O had 2 Sb at 1.98 Å. At a charge of −1, it has 1 Sb at 2.00 Å, where O had 2 Sb at 1.98 Å (of which 1 Sb is now 2.62 Å away), and lies 0.7 Å off the site.", "HSE06 often makes so wide a gap too narrow, by a few tenths of an eV or, in the widest, by over 2 eV, so levels may lie further from one edge or both than is given, and one just inside the true gap may be missed."]}, "run_times": {"this_property": ["Our DFT code, r²SCAN single point (18 atoms, 50 k-points): 13 s on 4 vCPUs (Intel Xeon).", "Our DFT code, HSE06 single point with band energies (18 atoms, 3×3×3 k-mesh, bands at 5 k-points): 63 s on 16 vCPUs (AMD EPYC).", "Our DFT code, r²SCAN single point with band energies (18 atoms, 80 k-points, bands at 4 k-points): 18 s on 4 vCPUs (Intel Xeon).", "Our DFT code, r²SCAN DFPT Γ-point phonons, permittivity and Born charges with their ground state (18 atoms, 50 k-points, further k-points of its own for the field's response): 37 s on 16 vCPUs (AMD EPYC).", "pydefect, finite-size charge corrections, 10 runs: 2 to 3 s each on 4 vCPUs (AMD EPYC), summing to 26 s.", "Its runs, timed or not, include those on the perfect crystal, and the semilocal search for the defect's structures."]}}